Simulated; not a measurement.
{"formula": "K3CeY2Se6", "space_group": "C2/m", "property": "band gap", "method": {"name": "HSE06, without phonons or spin–orbit coupling", "program": "dft", "known_error": "We have no test on such magnets, and in our tests on 44 magnetic insulators of 3d metals HSE06 missed the measured gap by 0.7 eV on average."}, "notes": ["The least direct gap is taken within one spin.", "Coordinates of k are in the reciprocal axes of the conventional cell.", "The remaining notes are on the crystal's structure and ground state.", "r²SCAN leaves the 4f electron of trivalent Ce at the Fermi level, which can make an insulator a metal. A partly filled 4f shell has several states in r²SCAN, and a calculation can end in one that is up to 0.1 eV per atom above the lowest.", "r²SCAN+rVV10 can choose the wrong magnetic order, or give one to a crystal that really has none."], "caution": "The crystal's structure or ground state is in some doubt; see the notes after the results.", "values": {"band_gap_eV": 2.83, "gap_type": "between opposite spins", "valence_top_at": "Γ", "conduction_bottom_at": "zone-boundary point k = (0, 1, 0)", "least_direct_gap_eV": 3.12, "least_direct_gap_at": "zone-boundary point k = (0, 1, 0)"}, "structure": {"cell": {"a": 7.346, "b": 12.726, "c": 7.938, "beta": 107.99}, "sites": [["K", "2a", 0, 0, 0], ["K", "4g", 0, 0.3353, 0], ["Ce", "2d", 0, 0.5, 0.5], ["Y", "4h", 0, 0.1669, 0.5], ["Se", "4i", 0.2273, 0, 0.7095], ["Se", "8j", 0.2413, 0.3288, 0.7099]], "relaxed_in": "r²SCAN+rVV10", "starting_structure": "a calculated one from the Alexandria database"}, "ground_state": {"method": "r²SCAN+rVV10", "program": "dft", "energy_above_hull_meV_per_atom": 4, "band_gap_eV": 0.92, "magnetic_order": "ferromagnetic", "kind_of_order_is_decided_in_this_method": false}, "notes_on_the_results": {"notes": ["The valence top is in the minority spin, and the conduction bottom in the other.", "The remaining notes are on the crystal's structure and ground state.", "The magnetic order is undecided, since the lowest states are too close to rank with confidence. The spins lie 7.3 Å or more apart and hardly couple, so they would be paramagnetic at all but the lowest temperatures."]}, "run_times": {"this_property": ["HSE06 single point with band energies (12 atoms, 3×3×3 k-mesh, bands at 5 k-points, spin-polarised): 6.1 min on 16 vCPUs (Intel Xeon)."]}}